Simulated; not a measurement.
{"formula": "NaMnP", "space_group": "P4/nmm", "property": "band gap", "method": {"name": "HSE06, without phonons or spin–orbit coupling", "program": "dft", "known_error": "In our tests on 44 magnetic insulators of 3d metals, HSE06 missed the measured gap, mostly an edge of absorption, by 0.7 eV on average, and was usually too wide."}, "notes": ["HSE06's band edges were sought on its k-mesh, at points where the ground state's bands lie at or near their edges, and where its own levels pointed to a narrower gap. So a place that symmetry doesn't fix is usually taken from those bands, and is only rough.", "Coordinates of k are in the reciprocal axes of the conventional cell.", "The remaining notes are on the crystal's structure and ground state.", "r²SCAN can choose the wrong magnetic order, or give one to a crystal that really has none."], "values": {"band_gap_eV": 1.68, "gap_type": "indirect", "valence_top_at": "Γ", "conduction_bottom_at": "M", "least_direct_gap_eV": 2.13, "least_direct_gap_at": "near k = (0, 0, 0.2)"}, "structure": {"origin_choice": 2, "cell": {"a": 4.056, "c": 6.827}, "sites": [["Na", "2c", 0.25, 0.25, 0.3593], ["Mn", "2a", 0.75, 0.25, 0], ["P", "2c", 0.25, 0.25, 0.7962]], "relaxed_in": "r²SCAN", "starting_structure": "a calculated one from the Materials Project"}, "ground_state": {"method": "r²SCAN", "program": "dft", "energy_above_hull_meV_per_atom": 0, "band_gap_eV": 0.87, "magnetic_order": "antiferromagnetic"}, "run_times": {"this_property": ["HSE06 single point with band energies (6 atoms, 75 k-points, bands at 5 k-points, spin-polarised): 30 s on 16 vCPUs (AMD EPYC)."]}}